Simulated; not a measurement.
{"film": "TiSi2", "face": "C49-TiSi₂(021)", "precursor": "Ti(N(CH3)2)3Cp", "co_reactants": ["Si2Cl6", "H2"], "abbreviations": {"CpH": "cyclopentadiene, C5H6", "Cp": "cyclopentadienyl, C5H5"}, "about": "A calculated cycle of thermal atomic layer deposition (ALD), in growth on one face of the film itself, so it says nothing of nucleation on another material. Its values are calculated, and use a measurement only where they say so. The precursor and the process may never have been tried, and volatility wasn't calculated. * marks an adsorbed species, (g) a gas and (s) a solid. Formulas show which atoms are joined, and no multiple bonds.", "caveat": "In rev-vdW-DF2's tests of this slab with Cl, CO and an adatom, a finer k-mesh than the energies' moved an energy of adsorption by up to 0.010 eV (0.7%), a wider cell (where the site was the same) by 0.01 eV (0.8%), and more held layers by 0.04 eV (3.3%), where the percentages are of those energies' mean size. By rev-vdW-DF2's static energies this ending would take up more Si even at the film's Si-poor limit, so a lone fragment here binds to a face that would probably be partly covered. The solid TiSi2 of a cycle's reactions is the usual form, against which this one's static energy is -0.015 eV an atom in rev-vdW-DF2. The film is taken to be this form of the crystal, though it may grow in another, or be amorphous.", "series": ["Thermal ALD on C49-TiSi₂(021) with Si2Cl6 and then H2, in which the metal's precursor changes", "Thermal ALD on C49-TiSi₂(021) from Ti(N(CH3)2)3Cp, in which the co-reactant changes", "Thermal ALD from Ti(N(CH3)2)3Cp and Si2Cl6 and then H2, in which the film or its face changes"], "conditions": "Ti(N(CH3)2)3Cp at 10 Pa for 2 s, then Si2Cl6 at 100 Pa for 10 s, then H2 at 100 Pa for 10 s, each followed by 5 s in vacuum.", "method": {"slab": "The slab was cut from the crystal at rev-vdW-DF2's lattice (a = 3.537, b = 13.585, c = 3.572 Å), and is 8.6 Å thick, with its lowest 56% of atoms held and Si outermost. In rev-vdW-DF2 it had the lowest surface energy, by only 0.1%, of 34 endings of 9 low-index faces that aren't polar, each in its smallest cell, at chemical potentials midway between those of the film's equilibria with its two neighbouring solids.", "dft": "Plane-wave PAW DFT in our DFT code. Each adsorbed fragment and each step was calculated alone on a slab about 11 to 14 Å wide. Learned potentials proposed poses and paths, and rev-vdW-DF2 gave the structures and the adsorbates' harmonic vibrations. r²SCAN+rVV10, optB88-vdW and RPBE are single points on those. optB88-vdW is close kin to rev-vdW-DF2, so their agreement shows little. RPBE has no dispersion, and can leave a molecule unbound on those structures, which acts as a false barrier to its landing, so its kinetics means little for bulky precursors.", "network": "The steps were listed by rule: the loss of each ligand, the scissions of small fragments, chosen transfers of H and of ligands, and the ways to volatile products. A step outside that list may be faster. A metal complex or silane that any of our cycles doses is taken only in the pose in which it lands, even where a step makes it on the face. Some have a form that is lower by 0.2 to about 2 eV, so such a step can be far too slow. A larger ligand breaks down only by the one or two routes that a rough search with the learned potential PET-MAD found easiest, and takes H in one order. That choice matters: for one Ru precursor, adding other cycles' carbon fragments cut the growth 7 to 600 times, and the precursor's own deposition thousands of times.", "rates": "Harmonic transition-state theory, on the adsorbates' own modes less a saddle's lowest, with those under 50 cm⁻¹ raised to that, and ideal gases with their full entropy. There's no tunnelling, and equivalent paths count once. Diffusion and a molecule's landing in its adsorbed state are assumed to have no barrier. An atom joins or leaves a solid, with no barrier, as a bare adatom. On a flat face a lone one usually lies well above the solid, so the last ligand may leave more easily at a real step or island. A metal atom can also do so with one of the face's O, as at a kink, and in a further run with one halogen. Either can give etching, which may or may not be real. Where DFT's layers of a compound film's own elements, or of Al or Zn, gather into islands, atoms also pass straight between those and the solids, which can speed etching as well as growth, though a step's values are a lone adatom's. Other atoms first have to leave theirs.", "simulation": "Our own mean-field rate equations, with 15 sites a nm² and nothing fitted to measurements, ran from the clean face for up to 100 cycles. Residues can go on building up for thousands, so even a growth that isn't marked as still changing may later fall, or stop. By-products never return, one with a metal, Si or B but no C or H leaves no faster than its vapour pressure in that functional allows (where it isn't also a reactant, and the calculated solids and 100 Pa of O2 can make it up; RPBE's is often many powers of ten above the others', and can give false etching), and the face keeps its structure. In a cycle, residues stay on top and block the face, and a solid that their chemical potentials favour is only noted. The precursor was also run by itself, on the steps that all its cycles on this face share, and once more with its metal's carbides, nitrides, oxides and phosphides free to grow and one atomic layer of the film within reach. Any carbon of its own can also become graphite, with no barrier, in a third such run, and in no other. In those three its own O, and its N except on a nitride, are crowded as its other fragments are. No other solid has a surface of its own, so the model can miss the growth of an oxide that ends a real window. The cycles ended sooner only where they repeated exactly, or were very slow to integrate. Any others are marked as still changing if their deposit varied by over 5% plus 0.005 atoms a nm² in the last 30, unless they swing. A swing's mean can depend on the time steps. The metal and each calculated compound of the film's two elements can grow, with no barrier to nucleation or to mixing, though a bare metal atom reaches a compound only through its pure solid, and one atomic layer of the earlier film can react in each cycle, or in the whole of a reactant's run by itself. Many windows rest on that depth. Si or B that nothing takes up stays adsorbed, so its dose limits itself by assumption. Bare foreign adatoms that are under 1e-20 a site name no solid, unless the face also holds islands of them, or bare carbon chains.", "crowding": "A fragment's binding weakens as in DFT's layers of it, or of one with the same two or more atoms other than H, and steeply beyond the densest, which a small cell can make too sharp for a large ligand. Any other, and NH3, is raised by the layer's spreading pressure times its van der Waals footprint, and if it's volatile by at most its binding. Any attraction in DFT's layers is left out, unless single atoms gather into islands. A gas with a calculated vapour pressure counts as volatile above 1e-4 Pa, a sharp switch that can itself start or stop the growth. Only this cycle's own layers lend their curves, so another cycle on this face may crowd the same fragment differently. A molecule that may lie on top of the layer takes almost no room, so one that evaporates slowly can pile up past a layer. A metal complex's saddle is raised as its reactants are, and any other by the mean of its two sides. There are no hydrogen bonds between unlike species, so NH3 and H2O are hindered too much. In 5678 of our rev-vdW-DF2 calculations of a fragment or a saddle in a layer of another, made after this rule was chosen, the mean rise was 0.52 eV, and 0.80 eV by this rule, whose mean error was 0.50 eV (77% of the rises' mean size). 40% of those layers were of O, CO, Cl or F, and 75% on pure metals. A full layer can jam, since a step's products need their whole size in it, which can give a false lack of growth. Growth can be very sensitive to those sizes: making one residue 7% smaller cut one cycle's a hundredfold, and giving fragments that differ only in H their own sizes, in place of one, moved some onsets by over 200 K, in several functionals alike. The model also assumes that H crowds only H, that bare metal atoms crowd only each other, that a co-reactant's own O, N, halogen, Si, B, Al or Zn species crowd only each other (but for O beside a halide or oxide precursor), and that all the rest crowd each other. In DFT's layers those groups do crowd each other. The assumption stands in for a real layer's defects and for reactions on top of it, so the groups' amounts can add up to more than a real face holds. One further run has a single group. Where a layer was calculated in two cells, and its lone fragment binds more strongly in the wider one than in the narrower, that gain is left out, as is any smaller repulsion."}, "checks_against_measurements": ["This model missed our pass mark against published processes (70% of each outcome right, and temperatures within 50 K, better than guessing their median and 75% in order). So did an earlier version, whose cases guided its changes. It ran at its own doses, on flat faces, and is fitted to no case, but wasn't built blind to any. Growth counted, self-limited or not, at any temperature that the paper tried, unless one foreign solid stayed favoured. The figures are rev-vdW-DF2's. Its new cases are too few for a pass. Of 6 processes that grew the metal, it grew it in 3, but all of those are just old cases with one more dose. In 6 that grew an oxide or a nitride, it grew no metal, but nothing else either. For 7 precursors, its temperatures of decomposition were a mean 219 K from the published ones (42% of the absolute temperature; +162 K with its sign), or 120 K (23%; +40 K) if their carbon can become graphite, against 85 K for guessing their median. Many of the published ones are only upper bounds, and one is disputed. On the old cases, which are no test of the changes, it grew the metal in 19 of the 24 that did (RPBE in 4, and rev-vdW-DF2 in 2 if every adsorbate crowds every other), and wrongly in 3 of the 11 that didn't. It was off by 78 K (16%; +58 K) in 18 lowest reported temperatures of growth, against 47 K for guessing, and by 267 K (50%; +255 K) in 8 of decomposition, or 126 K (24%; +37 K) with graphite, against 86 K. Temperatures outside 50 to 650 °C count as those ends, and without graphite 9 of the 15 precursors didn't decompose below 650 °C. Most of the processes that grew the metal burn the ligands of Ru, Rh or Ir, and none confirms the model's growth from a chloride, or of a silicide or an aluminide.", "The model also missed our pass mark on published processes for Co, Cu, Ni, Pt, W and four nitrides, with no silicide or aluminide among them. They were listed beforehand, but the model was then changed after runs on closely related cycles, and a few weren't calculated. In rev-vdW-DF2 it grew the metal in 13 of 15 that did (7 if every adsorbate crowds every other, and 4 in RPBE), though two of those were only a Cu precursor's own decomposition. The count stayed at 13 until more of nitrogen's steps were added, which made it 14, but that came after these results had been seen, so the gain is no test. It grew the metal in just 2 of 12 more that had been set aside as poorer tests. It grew a conducting nitride in 2 of 10 that did, and only from 450 °C. Of 28 that gave an oxide, another nitride or nothing, it wrongly grew the conductor in 11 (4 with that crowding), and nothing in 14. With O₂ or O₃ as the only co-reactant, all 12 processes of Co, Cu, Ni and W really gave oxides, but it gave the metal in 7. It was off by a mean 122 K (23% of the absolute temperature; +89 K with its sign) in 11 lowest reported temperatures of growth, most of all on the nitrides, against 79 K for guessing their median. In 11 temperatures of decomposition, many only bounds and none on Cu or Ni, it was off by 264 K (51%; +264 K), or 135 K (26%; +84 K) with graphite, against 66 K. Those figures count as 650 °C the 2 that didn't grow below that, and the 7 that didn't decompose (1 with graphite).", "Against the tabulated enthalpies of 26 whole reactions of 12 precursors (halides, carbonyls and RuO₄), for each molecule of precursor, the mean absolute error was 1.57 eV (47% of the mean size) in rev-vdW-DF2, 1.59 (47%) in r²SCAN+rVV10, 1.94 (57%) in optB88-vdW and 1.76 (52%) in RPBE. Every one was too far uphill in every method, so the methods' spread doesn't show this error. VASP repeated three of them in all but RPBE, and was a further 0.05 to 0.36 eV uphill (2% to 13% of the error). In rev-vdW-DF2, 93 differences between them of over 0.3 eV (5.1 on average) were 15% off, and 95% had the right sign. So rev-vdW-DF2 missed our pass mark (0.5 eV and 15%). For 3 that burn two precursors' ligands, the mean absolute error was 5.53 eV (8.9% of the mean size) in rev-vdW-DF2, 4.46 (7.1%) in r²SCAN+rVV10, 5.67 (9.1%) in optB88-vdW and 4.88 (7.8%) in RPBE. So rev-vdW-DF2 missed our pass mark (the same).", "Against 15 barriers of small molecules on Ru, Rh, Ir and NiAl, derived from measurements (three are those of functionals that match molecular beams, one of them RPBE), the mean absolute error was 0.41 eV (46% of the mean size) in rev-vdW-DF2, 0.50 (55%) in r²SCAN+rVV10, 0.35 (39%) in optB88-vdW and 0.16 (18%) in RPBE. On average rev-vdW-DF2 put the 7 from the gas 0.56 eV (77%) too low, the 5 splittings on the surface 0.29 eV (31%) too low and the 3 recombinations 0.28 eV (22%) too high. In rev-vdW-DF2, 29 differences between them of over 0.2 eV (0.87 on average) were 58% off, and 86% had the right sign. So rev-vdW-DF2 missed our pass mark (0.2 eV and 25%, with differences under 50% off and 85% right in sign). RPBE met it. Trends between faces are barely tested. No measured case had a halogen, a precursor or a large ligand, or was on Mo or a silicide.", "Against 9 binding energies of H, O and small molecules on Ru, Rh and Ir, derived from measurements, the mean absolute error was 0.33 eV (29% of the mean size) in rev-vdW-DF2, 0.49 (43%) in r²SCAN+rVV10, 0.33 (29%) in optB88-vdW and 0.29 (25%) in RPBE. In rev-vdW-DF2, all of them were too strong. RPBE's error is mostly that of NH₃ and two alkanes, which it binds too weakly or not at all. In rev-vdW-DF2, 7 differences between them of over 0.2 eV (0.61 on average) were 25% off, and 100% had the right sign. So rev-vdW-DF2 missed our pass mark (0.2 eV and 25%, with differences under 50% off and 85% right in sign). Trends between faces are barely tested. No measured case had a halogen, a precursor or a large ligand, or was on Mo or a compound."], "this_network": {"fragments": 126, "steps": {"with a saddle": 175, "with no saddle on their lowest proposed path": 4, "with an estimated top": 6, "dropped, since a fragment of theirs falls apart by itself": 1}, "layers": 20}, "how_steps_are_given": "Each functional's list is the reaction energy and the barrier (electronic, in eV), and log10 of the rate constant per second at 200, 300 and 400 °C. All are for the bare face, and count from reactants that lie apart, so crowding changes them. A rate is the constant times each reactant's coverage, and a landing's is for one site at its dose's pressure. The bonds and the prefactor are rev-vdW-DF2's, and the prefactor goes with the electronic barrier at 300 °C. The lists of fastest steps rank only scissions, chosen transfers and desorption, and not additions or most other reverse steps, which may be faster.", "cycle": {"simulation": "rev-vdW-DF2's at 400 °C", "outcome": "no growth of TiSi2, with solid TiN favoured", "route": "A closed route for one unit of film, which doesn't run at any useful rate. It's pieced together from the commonest steps in any of that simulation's cycles, with a preference for taking up a co-reactant and for ordinary by-products.", "net": {"reaction": "Ti(N(CH3)2)3Cp(g) + Si2Cl6(g) + 4 H2(g) → TiSi2(s) + 3 CH3NCH2(g) + 5/2 C2H4(g) + 6 HCl(g)", "electronic energy, and free energy at 200, 300 and 400 °C with each gas at 1 bar, in eV": {"rev-vdW-DF2": [8.51, 3.94, 3.04, 2.15], "r²SCAN+rVV10": [9.23, 4.66, 3.76, 2.87], "optB88-vdW": [9.11, 4.54, 3.64, 2.75], "RPBE": [6.64, 2.07, 1.17, 0.28]}, "agreement": "The functionals agree on the sign at 300 °C, where they differ by up to 2.59 eV, or 89% of its mean size.", "by_other_methods": {"about": "Enthalpy at 298 K, partly from measurement. The gases and the solid's free atoms are in each method, in Gaussians, with rev-vdW-DF2's vibrations. The atoms condense by their elements' measured enthalpies of sublimation (CRC Handbook, 2000), and a compound forms from its elements in rev-vdW-DF2. It has no spin–orbit coupling, whose lowering of a heavy atom would put deposition further downhill. No rate or simulation uses it. Against the tabulated enthalpies of 12 reductions of gaseous halides and oxides by H₂, the mean absolute error was 0.46 eV (20% of the mean size) in ωB97M-V, 0.55 (23%) in ωB97M(2) and 0.35 (15%) in CCSD(T). So ωB97M-V missed our pass mark (0.5 eV and 15%). On the 26 reactions by which the slabs' methods were checked, the mean absolute error was 0.72 eV (21% of the mean size) in ωB97M-V, 0.85 (25%) in ωB97M(2) and 0.32 (9.4%) in CCSD(T). On the 3 that burn ligands, the mean absolute error was 1.68 eV (2.7% of the mean size) in ωB97M-V, 1.68 (2.7%) in ωB97M(2) and 0.32 (2.1%) in CCSD(T) (on the 1 that gave a value). No scored case had Rh or Ir.", "enthalpy_at_25_°C_eV": {"CCSD(T)": 7.84, "ωB97M-V": 7.44, "ωB97M(2)": 7.89}}}, "doses": [{"dose": "Ti(N(CH3)2)3Cp", "sum": "Ti(N(CH3)2)3Cp(g) → Ti(Cp)* + 3 CH3NCH2(g) + 3/2 H2(g)", "steps": [{"step": "Ti(N(CH3)2)3Cp(g) → Ti(N(CH3)2)3(Cp)*", "rev-vdW-DF2": [-1.23, 0.0, 3.7, 3.7, 3.6], "r²SCAN+rVV10": [-1.4, 0.0, 3.7, 3.7, 3.6], "optB88-vdW": [-1.35, 0.0, 3.7, 3.7, 3.6], "RPBE": [0.46, 0.46, -10.0, -8.8, -8.0]}, {"step": "Ti(N(CH3)2)3(Cp)* → Ti(CH3NCH2)(N(CH3)2)2(Cp)* + H*", "rev-vdW-DF2": [-0.31, 0.89, 6.8, 8.2, 9.2], "r²SCAN+rVV10": [-0.43, 0.94, 6.3, 7.8, 8.8], "optB88-vdW": [-0.25, 0.89, 6.7, 8.1, 9.2], "RPBE": [0.13, 0.41, 11.9, 12.1, 12.1], "bonds_at_the_saddle": "C–H 1.53 Å", "log10_prefactor": 16.0}, {"step": "Ti(CH3NCH2)(N(CH3)2)2(Cp)* → Ti(N(CH3)2)2(Cp)* + CH3NCH2*", "rev-vdW-DF2": [-0.91, 0.98, 1.7, 3.6, 4.9], "r²SCAN+rVV10": [-1.0, 0.79, 3.7, 5.2, 6.3], "optB88-vdW": [1.02, 1.2, 3.2, 4.5], "RPBE": [-0.28, 1.25, -1.1, 1.2, 2.9], "bonds_at_the_saddle": "Ti–N 3.39 Å", "log10_prefactor": 12.2}, {"step": "Ti(N(CH3)2)2(Cp)* → Ti(N(CH3)2)(Cp)* + N(CH3)2*", "rev-vdW-DF2": [-0.89, 0.16, 11.0, 11.2, 11.5], "r²SCAN+rVV10": [-0.89, 0.21, 10.5, 10.8, 11.1], "optB88-vdW": [-0.83, 0.13, 11.3, 11.5, 11.7], "RPBE": [-0.87, 0.04, 12.3, 12.3, 12.4], "bonds_at_the_saddle": "Ti–N 2.63 Å", "log10_prefactor": 12.7}, {"step": "Ti(N(CH3)2)(Cp)* → Ti(Cp)* + N(CH3)2*", "note": "Its lowest proposed path had no saddle. Any further barrier is the height of a pose on that path over the lowest one.", "rev-vdW-DF2": [-0.87, 0.2, 11.8, 12.2, 12.6], "r²SCAN+rVV10": [-0.88, 0.1, 12.9, 13.1, 13.1], "optB88-vdW": [-0.81, 0.17, 12.2, 12.5, 12.8], "RPBE": [-0.98, 0.0, 13.0, 13.1, 13.1], "log10_prefactor": 14.0}, {"step": "N(CH3)2* → CH3NCH2* + H*", "times": "2", "rev-vdW-DF2": [0.35, 1.37, -0.1, 2.2, 3.8], "r²SCAN+rVV10": [0.28, 1.45, -0.9, 1.5, 3.2], "optB88-vdW": [0.37, 1.43, -0.6, 1.8, 3.4], "RPBE": [0.43, 1.5, -1.4, 1.1, 2.9], "bonds_at_the_saddle": "C–H 1.55 Å", "log10_prefactor": 14.3}, {"step": "CH3NCH2* → CH3NCH2(g)", "times": "3", "rev-vdW-DF2": [1.69, 1.69, 0.9, 3.8, 5.9], "r²SCAN+rVV10": [1.88, 1.88, -1.1, 2.2, 4.5], "optB88-vdW": [1.67, 1.67, 1.1, 4.0, 6.1], "RPBE": [0.7, 0.7, 11.4, 12.5, 13.1], "log10_prefactor": 18.7}, {"step": "2 H* → H2*", "times": "3/2", "note": "Its top is the highest of several saddles.", "rev-vdW-DF2": [0.77, 0.95, 3.6, 5.5, 6.8], "r²SCAN+rVV10": [0.99, 1.16, 1.5, 3.7, 5.3], "optB88-vdW": [0.72, 0.92, 4.0, 5.9, 7.1], "RPBE": [0.57, 0.84, 4.9, 6.5, 7.7], "bonds_at_the_saddle": "H–H 0.77 Å", "log10_prefactor": 13.9}, {"step": "H2* → H2(g)", "times": "3/2", "rev-vdW-DF2": [0.05, 0.05, 11.1, 11.0, 11.0], "r²SCAN+rVV10": [0.04, 0.04, 11.2, 11.1, 11.0], "optB88-vdW": [0.06, 0.06, 11.0, 10.9, 10.9], "RPBE": [-0.01, 0.0, 11.7, 11.5, 11.4], "log10_prefactor": 11.5}]}, {"dose": "Si2Cl6", "sum": "Si2Cl6(g) → 6 Cl* + 2 Si*", "steps": [{"step": "Si2Cl6(g) → Si2Cl6*", "rev-vdW-DF2": [-0.48, 0.0, 4.7, 4.4, 4.0], "r²SCAN+rVV10": [-0.49, 0.0, 4.7, 4.5, 4.1], "optB88-vdW": [-0.64, 0.0, 4.7, 4.7, 4.6], "RPBE": [0.4, 0.4, -4.2, -3.2, -2.5]}, {"step": "Si2Cl6* → SiCl2SiCl3* + Cl*", "rev-vdW-DF2": [-1.21, 0.42, 8.0, 8.8, 9.3], "r²SCAN+rVV10": [-1.3, 0.58, 6.3, 7.4, 8.1], "optB88-vdW": [-1.14, 0.5, 7.2, 8.1, 8.8], "RPBE": [-0.65, 0.9, 3.0, 4.6, 5.8], "bonds_at_the_saddle": "Si–Cl 2.29 Å", "log10_prefactor": 12.5}, {"step": "SiCl2SiCl3* → SiCl3* + SiCl2*", "rev-vdW-DF2": [-0.61, 0.55, 6.9, 7.9, 8.6], "r²SCAN+rVV10": [-0.71, 0.75, 4.9, 6.2, 7.2], "optB88-vdW": [-0.51, 0.65, 5.9, 7.1, 8.0], "RPBE": [-0.48, 0.75, 4.8, 6.2, 7.2], "bonds_at_the_saddle": "Si–Si 2.71 Å", "log10_prefactor": 12.8}, {"step": "SiCl3* → SiCl2* + Cl*", "rev-vdW-DF2": [-0.6, 0.35, 8.8, 9.5, 9.9], "r²SCAN+rVV10": [-0.65, 0.55, 6.8, 7.8, 8.5], "optB88-vdW": [-0.5, 0.42, 8.1, 8.8, 9.4], "RPBE": [-0.47, 0.42, 8.1, 8.9, 9.4], "bonds_at_the_saddle": "Cl–Si 2.39 Å", "log10_prefactor": 12.6}, {"step": "SiCl2* → SiCl* + Cl*", "times": "2", "rev-vdW-DF2": [-0.72, 0.4, 8.2, 9.0, 9.5], "r²SCAN+rVV10": [-0.73, 0.6, 6.2, 7.3, 8.0], "optB88-vdW": [-0.6, 0.45, 7.7, 8.5, 9.1], "RPBE": [-0.56, 0.66, 5.4, 6.7, 7.5], "bonds_at_the_saddle": "Si–Cl 2.38 Å", "log10_prefactor": 12.5}, {"step": "SiCl* → Cl* + Si*", "times": "2", "rev-vdW-DF2": [-0.18, 0.71, 5.0, 6.3, 7.2], "r²SCAN+rVV10": [-0.22, 0.82, 3.9, 5.4, 6.4], "optB88-vdW": [-0.23, 4.7, 6.0, 7.0], "RPBE": [0.05, 0.78, 4.3, 5.7, 6.7], "bonds_at_the_saddle": "Si–Cl 2.57 Å", "log10_prefactor": 12.6}]}, {"dose": "H2", "sum": "Ti(Cp)* + 11/2 H2(g) + 6 Cl* + 2 Si* → TiSi2(s) + 5/2 C2H4(g) + 6 HCl(g)", "steps": [{"step": "Ti(Cp)* → Ti(cyclo[CCHCHCHCH])* + H*", "rev-vdW-DF2": [0.31, 2.03, -7.3, -3.8, -1.4], "r²SCAN+rVV10": [0.26, 2.1, -8.0, -4.4, -1.9], "optB88-vdW": [0.38, 2.15, -8.5, -4.8, -2.2], "RPBE": [0.7, 2.28, -10.0, -6.1, -3.3], "bonds_at_the_saddle": "C–H 1.65 Å", "log10_prefactor": 14.0}, {"step": "Ti(cyclo[CCHCHCHCH])* → Ti* + cyclo[CCHCHCHCH]*", "rev-vdW-DF2": [1.42, 2.31, -10.9, -6.7, -3.7], "r²SCAN+rVV10": [1.44, 2.4, -11.9, -7.4, -4.3], "optB88-vdW": [1.49, 2.24, -10.2, -6.1, -3.2], "RPBE": [1.65, 2.0, -7.6, -4.0, -1.4], "bonds_at_the_saddle": "Ti–C 3.13 Å", "log10_prefactor": 13.6}, {"step": "cyclo[CCHCHCHCH]* → cyclo[CCCHCHCH]* + H*", "rev-vdW-DF2": [-0.4, 0.26, 11.3, 11.6, 11.8], "r²SCAN+rVV10": [-0.45, 0.28, 11.0, 11.4, 11.7], "optB88-vdW": [-0.4, 0.26, 11.3, 11.6, 11.9], "RPBE": [-0.39, 0.07, 13.0, 13.1, 13.1], "bonds_at_the_saddle": "C–H 1.54 Å", "log10_prefactor": 13.9}, {"step": "cyclo[CCCHCHCH]* → CCHCHCHC*", "rev-vdW-DF2": [0.38, 1.5, -1.7, 1.1, 3.0], "r²SCAN+rVV10": [0.32, 1.6, -2.7, 0.2, 2.3], "optB88-vdW": [0.31, 1.4, -0.6, 2.0, 3.8], "RPBE": [0.23, 1.25, 1.0, 3.3, 4.9], "bonds_at_the_saddle": "C–C 1.97 Å", "log10_prefactor": 14.3}, {"step": "CCHCHCHC* → CHCHCHC* + C*", "rev-vdW-DF2": [-0.29, 1.02, 2.1, 4.0, 5.4], "r²SCAN+rVV10": [-0.24, 1.11, 1.2, 3.2, 4.7], "optB88-vdW": [-0.28, 0.94, 3.0, 4.7, 6.0], "RPBE": [0.06, 1.01, 2.2, 4.1, 5.4], "bonds_at_the_saddle": "C–C 2.16 Å", "log10_prefactor": 13.0}, {"step": "CHCHCHC* → CCHCHC* + H*", "rev-vdW-DF2": [0.05, 0.71, 7.0, 8.0, 8.8], "r²SCAN+rVV10": [-0.16, 0.75, 6.5, 7.7, 8.5], "optB88-vdW": [0.01, 0.76, 6.4, 7.5, 8.4], "RPBE": [-0.06, 0.76, 6.4, 7.6, 8.4], "bonds_at_the_saddle": "C–H 1.63 Å", "log10_prefactor": 14.3}, {"step": "CCHCHC* → CHCHC* + C*", "rev-vdW-DF2": [-0.46, 1.37, -1.1, 1.4, 3.2], "r²SCAN+rVV10": [-0.46, 1.48, -2.2, 0.5, 2.4], "optB88-vdW": [-0.51, 1.33, -0.6, 1.8, 3.5], "RPBE": [-0.29, 1.39, -1.3, 1.2, 3.0], "bonds_at_the_saddle": "C–C 2.14 Å", "log10_prefactor": 13.5}, {"step": "CHCHC* → CHCC* + H*", "rev-vdW-DF2": [0.44, 1.53, -1.4, 1.2, 3.0], "r²SCAN+rVV10": [0.39, 1.6, -2.2, 0.5, 2.4], "optB88-vdW": [0.44, 1.59, -2.0, 0.7, 2.6], "RPBE": [0.52, 1.63, -2.5, 0.3, 2.2], "bonds_at_the_saddle": "C–H 1.34 Å", "log10_prefactor": 14.6}, {"step": "CHCC* → C2* + CH*", "rev-vdW-DF2": [0.15, 1.49, -2.3, 0.4, 2.2], "r²SCAN+rVV10": [0.05, 1.68, -4.3, -1.3, 0.8], "optB88-vdW": [0.21, 1.51, -2.5, 0.2, 2.1], "RPBE": [0.09, 1.6, -3.4, -0.6, 1.4], "bonds_at_the_saddle": "C–C 2.12 Å", "log10_prefactor": 13.5}, {"step": "H2(g) → H2*", "times": "11/2", "rev-vdW-DF2": [-0.05, 0.0, 5.8, 5.7, 5.7], "r²SCAN+rVV10": [-0.04, 0.0, 5.8, 5.7, 5.7], "optB88-vdW": [-0.06, 0.0, 5.8, 5.7, 5.7], "RPBE": [0.01, 0.01, 5.8, 5.7, 5.7]}, {"step": "C2* → 2 C*", "rev-vdW-DF2": [-0.84, 0.88, 4.4, 6.0, 7.1], "r²SCAN+rVV10": [-0.97, 0.98, 3.3, 5.1, 6.4], "optB88-vdW": [-0.97, 0.83, 4.9, 6.4, 7.5], "RPBE": [-0.67, 1.02, 2.9, 4.7, 6.0], "bonds_at_the_saddle": "C–C 1.94 Å", "log10_prefactor": 13.7}, {"step": "H2* → 2 H*", "times": "11/2", "note": "Its top is the highest of several saddles.", "rev-vdW-DF2": [-0.77, 0.18, 8.2, 8.5, 8.7], "r²SCAN+rVV10": [-0.99, 0.16, 8.4, 8.7, 8.9], "optB88-vdW": [-0.72, 0.2, 8.0, 8.4, 8.6], "RPBE": [-0.57, 0.27, 7.2, 7.7, 8.1], "bonds_at_the_saddle": "H–H 0.77 Å", "log10_prefactor": 10.1}, {"step": "Cl* + H* → HCl*", "times": "6", "rev-vdW-DF2": [1.66, 1.71, -4.5, -1.3, 0.9], "r²SCAN+rVV10": [1.87, 1.92, -6.7, -3.1, -0.7], "optB88-vdW": [1.63, 1.7, -4.3, -1.2, 1.0], "RPBE": [1.31, 1.49, -2.0, 0.7, 2.6], "bonds_at_the_saddle": "Cl–H 1.43 Å", "log10_prefactor": 13.7}, {"step": "HCl* → HCl(g)", "times": "6", "rev-vdW-DF2": [0.25, 0.25, 11.9, 12.2, 12.4], "r²SCAN+rVV10": [0.24, 0.24, 11.9, 12.2, 12.4], "optB88-vdW": [0.28, 0.28, 11.5, 11.9, 12.2], "RPBE": [0.01, 0.01, 13.0, 13.1, 13.1], "log10_prefactor": 14.4}, {"step": "C* + H* → CH*", "times": "3/2", "rev-vdW-DF2": [-0.19, 1.31, -0.4, 2.0, 3.7], "r²SCAN+rVV10": [-0.19, 1.48, -2.2, 0.5, 2.4], "optB88-vdW": [-0.15, 1.36, -0.9, 1.6, 3.3], "RPBE": [-0.3, 1.27, 0.0, 2.3, 3.9], "bonds_at_the_saddle": "C–H 1.61 Å", "log10_prefactor": 13.5}, {"step": "CH* + C* → CHC*", "times": "5/2", "rev-vdW-DF2": [0.67, 1.46, -2.6, 0.1, 2.0], "r²SCAN+rVV10": [0.9, 1.62, -4.4, -1.4, 0.7], "optB88-vdW": [0.71, 1.52, -3.3, -0.5, 1.5], "RPBE": [0.62, 1.4, -2.0, 0.6, 2.4], "bonds_at_the_saddle": "C–C 1.98 Å", "log10_prefactor": 12.9}, {"step": "CHC* + H* → CH2C*", "times": "5/2", "rev-vdW-DF2": [-0.01, 0.72, 5.3, 6.7, 7.6], "r²SCAN+rVV10": [-0.05, 0.82, 4.3, 5.8, 6.8], "optB88-vdW": [-0.04, 0.77, 4.9, 6.3, 7.3], "RPBE": [-0.21, 5.2, 6.5, 7.5], "bonds_at_the_saddle": "C–H 1.60 Å", "log10_prefactor": 13.0}, {"step": "CH2C* + H* → CH2CH*", "times": "5/2", "rev-vdW-DF2": [-0.24, 0.44, 8.4, 9.2, 9.7], "r²SCAN+rVV10": [-0.17, 0.57, 7.0, 8.1, 8.8], "optB88-vdW": [-0.27, 0.52, 7.6, 8.5, 9.2], "RPBE": [-0.27, 0.58, 6.9, 8.0, 8.7], "bonds_at_the_saddle": "C–H 1.60 Å", "log10_prefactor": 13.1}, {"step": "CH2CH* + H* → C2H4*", "times": "5/2", "rev-vdW-DF2": [0.06, 0.88, 4.0, 5.6, 6.6], "r²SCAN+rVV10": [0.03, 0.93, 3.5, 5.1, 6.2], "optB88-vdW": [0.07, 0.98, 3.0, 4.7, 5.9], "RPBE": [-0.07, 0.98, 3.0, 4.7, 5.9], "bonds_at_the_saddle": "C–H 1.60 Å", "log10_prefactor": 13.3}, {"step": "C2H4* → C2H4(g)", "times": "5/2", "rev-vdW-DF2": [1.18, 1.18, 4.8, 6.9, 8.3], "r²SCAN+rVV10": [1.41, 1.41, 2.4, 4.9, 6.6], "optB88-vdW": [1.13, 1.13, 5.4, 7.4, 8.7], "RPBE": [0.52, 0.52, 11.9, 12.7, 13.1], "log10_prefactor": 17.3}, {"step": "Ti* → Ti(s)", "reaction_energy_eV": {"rev-vdW-DF2": 0.47, "r²SCAN+rVV10": 0.6, "optB88-vdW": 0.43, "RPBE": 0.49}}, {"step": "1/2 Ti(s) + Si* → 1/2 TiSi2(s)", "times": "2", "reaction_energy_eV": {"rev-vdW-DF2": -0.81, "r²SCAN+rVV10": -0.82, "optB88-vdW": -0.71, "RPBE": -0.78}}]}]}, "competing_reactions": {"fastest_steps_of_each_reactant_and_ligand": {"Ti(N(CH3)2)3(Cp)*": [{"step": "Ti(N(CH3)2)3(Cp)* → Ti(N(CH3)2)3Cp(g)", "rev-vdW-DF2": [1.23, 1.23, 8.7, 10.7, 12.1], "r²SCAN+rVV10": [1.4, 1.4, 6.9, 9.2, 10.9], "optB88-vdW": [1.35, 1.35, 7.4, 9.7, 11.2], "RPBE": [-0.46, 0.0, 13.0, 13.1, 13.1], "log10_prefactor": 21.5}, {"step": "Ti(N(CH3)2)3(Cp)* → Ti(CH3NCH2)(N(CH3)2)2(Cp)* + H*", "values": "as above"}, {"step": "Ti(N(CH3)2)3(Cp)* → Ti(cyclo[CCHCHCHCH])(N(CH3)2)3* + H*", "rev-vdW-DF2": [-0.51, 0.82, 5.5, 6.8, 7.7], "r²SCAN+rVV10": [-0.7, 0.76, 6.1, 7.3, 8.1], "optB88-vdW": [-0.4, 0.95, 4.2, 5.7, 6.7], "RPBE": [0.22, 1.49, -1.6, 0.9, 2.7], "bonds_at_the_saddle": "C–H 1.43 Å", "log10_prefactor": 14.0}], "Si2Cl6*": [{"step": "Si2Cl6* → Si2Cl6(g)", "rev-vdW-DF2": [0.48, 0.48, 12.6, 13.1, 13.1], "r²SCAN+rVV10": [0.49, 0.49, 12.5, 13.1, 13.1], "optB88-vdW": [0.64, 0.64, 10.9, 11.9, 12.5], "RPBE": [-0.4, 0.0, 13.0, 13.1, 13.1], "log10_prefactor": 17.3}, {"step": "Si2Cl6* → SiCl2SiCl3* + Cl*", "values": "as above"}, {"step": "Si2Cl6* → 2 SiCl3*", "note": "Its top isn't a converged saddle, but is held where a learned potential's was. In DFT further bonds parted beyond its top.", "rev-vdW-DF2": [-1.22, 4.3, 5.6, 6.6], "r²SCAN+rVV10": [-1.37, 0.84, 3.2, 4.7, 5.8], "optB88-vdW": [-1.15, 0.82, 3.5, 5.0, 6.0], "RPBE": [-0.66, 1.35, -2.2, 0.3, 2.0], "log10_prefactor": 12.2}], "H2*": [{"step": "H2* → H2(g)", "values": "as above"}, {"step": "H2* → 2 H*", "values": "as above"}], "N(CH3)2*": [{"step": "N(CH3)2* → CH3NCH2* + H*", "values": "as above"}], "(Cp)*": [{"step": "(Cp)* → cyclo[CCHCHCHCH]* + H*", "rev-vdW-DF2": [-0.24, 0.86, 5.6, 7.0, 7.9], "r²SCAN+rVV10": [-0.32, 0.94, 4.7, 6.2, 7.3], "optB88-vdW": [-0.09, 0.89, 5.3, 6.7, 7.7], "RPBE": [0.19, 0.8, 6.3, 7.5, 8.4], "bonds_at_the_saddle": "C–H 1.65 Å", "log10_prefactor": 14.5}, {"step": "(Cp)* → CHCHCHCHCH*", "rev-vdW-DF2": [-0.21, 0.87, 4.2, 5.6, 6.6], "r²SCAN+rVV10": [-0.2, 0.88, 4.1, 5.5, 6.5], "optB88-vdW": [-0.12, 0.97, 3.1, 4.7, 5.9], "RPBE": [0.16, 1.16, 1.1, 3.1, 4.4], "bonds_at_the_saddle": "C–C 2.21 Å", "log10_prefactor": 13.3}]}, "the_precursor_alone": {"about": "One dose and purge of the precursor on the clean face at 400 °C, in rev-vdW-DF2's simulation.", "gases_given_off_less_taken_up_per_nm2": {"H2(g)": 3.0, "Ti(N(CH3)2)3Cp(g)": -0.33}, "left_on_each_nm2": {"Si*": 3.8, "C*": 2.1, "N*": 0.99, "Ti(Cp)*": 0.23, "Ti(cyclo[CCHCHCHCH])*": 0.084}, "one_of_its_routes": "Ti(N(CH3)2)3Cp(g) → Ti(Cp)* + 9 H2(g) + 6 C* + 3 N*", "steps": [{"step": "Ti(N(CH3)2)3Cp(g) → Ti(N(CH3)2)3(Cp)*", "values": "as above"}, {"step": "Ti(N(CH3)2)3(Cp)* → Ti(CH3NCH2)(N(CH3)2)2(Cp)* + H*", "values": "as above"}, {"step": "Ti(CH3NCH2)(N(CH3)2)2(Cp)* → Ti(N(CH3)2)2(Cp)* + CH3NCH2*", "values": "as above"}, {"step": "Ti(N(CH3)2)2(Cp)* → Ti(N(CH3)2)(Cp)* + N(CH3)2*", "values": "as above"}, {"step": "Ti(N(CH3)2)(Cp)* → Ti(Cp)* + N(CH3)2*", "values": "as above"}, {"step": "N(CH3)2* → CH3NCH2* + H*", "times": "2", "values": "as above"}, {"step": "CH3NCH2* → CH3NCH* + H*", "times": "3", "rev-vdW-DF2": [-0.12, 0.59, 8.3, 9.2, 9.8], "r²SCAN+rVV10": [-0.13, 0.67, 7.5, 8.5, 9.2], "optB88-vdW": [-0.13, 0.66, 7.6, 8.5, 9.2], "RPBE": [-0.18, 0.76, 6.5, 7.6, 8.5], "bonds_at_the_saddle": "C–H 1.59 Å", "log10_prefactor": 14.3}, {"step": "CH3NCH* → CH3NC* + H*", "times": "3", "rev-vdW-DF2": [0.24, 0.67, 6.9, 7.9, 8.6], "r²SCAN+rVV10": [0.28, 0.76, 5.9, 7.1, 7.9], "optB88-vdW": [0.31, 0.77, 5.9, 7.1, 7.9], "RPBE": [0.53, 0.96, 3.8, 5.3, 6.4], "bonds_at_the_saddle": "C–H 1.59 Å", "log10_prefactor": 13.8}, {"step": "CH3NC* → CH3N* + C*", "times": "3", "rev-vdW-DF2": [-1.12, 0.8, 5.3, 6.7, 7.7], "r²SCAN+rVV10": [-1.26, 0.82, 5.0, 6.5, 7.6], "optB88-vdW": [-1.23, 5.9, 7.2, 8.1], "RPBE": [-1.06, 0.84, 4.9, 6.4, 7.4], "bonds_at_the_saddle": "C–N 1.91 Å", "log10_prefactor": 13.7}, {"step": "CH3N* → CH2N* + H*", "times": "3", "rev-vdW-DF2": [0.24, 0.92, 4.4, 5.8, 6.9], "r²SCAN+rVV10": [0.19, 0.95, 4.0, 5.5, 6.6], "optB88-vdW": [0.31, 0.99, 3.7, 5.2, 6.3], "RPBE": [0.41, 1.07, 2.8, 4.5, 5.7], "bonds_at_the_saddle": "C–H 1.67 Å", "log10_prefactor": 13.9}, {"step": "CH2N* → HCN* + H*", "times": "3", "rev-vdW-DF2": [0.21, 0.83, 5.4, 6.7, 7.7], "r²SCAN+rVV10": [0.2, 0.9, 4.7, 6.2, 7.2], "optB88-vdW": [0.21, 0.86, 5.1, 6.5, 7.4], "RPBE": [0.28, 0.91, 4.6, 6.1, 7.1], "bonds_at_the_saddle": "C–H 1.67 Å", "log10_prefactor": 14.1}, {"step": "HCN* → CH* + N*", "times": "3", "rev-vdW-DF2": [-1.09, 0.76, 5.4, 6.7, 7.7], "r²SCAN+rVV10": [-1.34, 0.71, 5.9, 7.2, 8.1], "optB88-vdW": [-1.13, 0.79, 5.0, 6.4, 7.4], "RPBE": [-1.08, 0.72, 5.8, 7.1, 8.0], "bonds_at_the_saddle": "C–N 1.85 Å", "log10_prefactor": 13.4}, {"step": "CH* → C* + H*", "times": "3", "rev-vdW-DF2": [0.19, 1.5, -1.5, 1.1, 2.9], "r²SCAN+rVV10": [0.19, 1.67, -3.3, -0.5, 1.6], "optB88-vdW": [0.15, 1.51, -1.6, 1.0, 2.8], "RPBE": [0.3, 1.57, -2.3, 0.4, 2.3], "bonds_at_the_saddle": "C–H 1.61 Å", "log10_prefactor": 14.2}, {"step": "2 H* → H2*", "times": "9", "values": "as above"}, {"step": "H2* → H2(g)", "times": "9", "values": "as above"}]}, "by_thermodynamics": {"about": "Each reactant's most favourable overall reaction by itself or with the film, whatever its rate, among the calculated solids and this network's gases, by rev-vdW-DF2's free energy at 300 °C.", "Ti(N(CH3)2)3Cp": {"reaction": "13/3 TiSi2(s) + Ti(N(CH3)2)3Cp(g) → 26/3 SiC(s) + 7/3 TiC(s) + 3 TiN(s) + 23/2 H2(g)", "electronic energy, and free energy at 200, 300 and 400 °C with each gas at 1 bar, in eV": {"rev-vdW-DF2": [-9.27, -16.82, -17.86, -18.92], "r²SCAN+rVV10": [-10.16, -17.71, -18.75, -19.81], "optB88-vdW": [-10.76, -18.32, -19.36, -20.41], "RPBE": [-4.44, -11.99, -13.03, -14.09]}, "agreement": "The functionals agree on the sign at 300 °C, where they differ by up to 6.33 eV, or 37% of its mean size."}, "Si2Cl6": {"reaction": "3/2 TiSi2(s) + Si2Cl6(g) → 5 Si(s) + 3/2 TiCl4(g)", "electronic energy, and free energy at 200, 300 and 400 °C with each gas at 1 bar, in eV": {"rev-vdW-DF2": [-0.51, -0.89, -0.96, -1.03], "r²SCAN+rVV10": [-0.49, -0.87, -0.95, -1.02], "optB88-vdW": [-1.12, -1.5, -1.57, -1.64], "RPBE": [-0.65, -1.03, -1.1, -1.17]}, "agreement": "The functionals agree on the sign at 300 °C, where they differ by up to 0.62 eV, or 54% of its mean size."}, "H2": "none"}, "decomposition_in_the_gas": {"method": "Single points in Gaussian bases in our DFT code, on PBE0-D3(BJ) structures, for the single steps that a search with the learned potential OrbMol-v2 found likeliest. Saddles have transition-state theory's rates, and bonds that break without one a ceiling, from rejoining at every collision. The rates are for 10 Pa of the vapour in 100 Pa of N2, and are forward ones alone, so less is lost where the products rejoin. Surfaces, chains and routes of several steps aren't counted, and can be far faster. Against 5 measured rates of silanes' and aluminium alkyls' eliminations at high pressure, the rates were off by a mean factor of 18.1 in ωB97M-V, 19.8 in PBE0-D3(BJ) and 86.0 in r²SCAN-D4. As free-energy barriers, in ωB97M-V, 8 differences between them of over 0.2 eV (0.68 on average) were 29% off, and 100% had the right sign. So ωB97M-V missed our pass mark (tenfold, with differences under 50% off and 85% right in sign). No transition metal's rate was checked, nor the slowing at low pressure. These rates aren't in the simulation.", "Ti(N(CH3)2)3Cp": {"fastest_at_400_°C": "Ti(N(CH3)2)3Cp → Ti(CH3NCH2)(N(CH3)2)Cp + HN(CH3)2", "log10 of the calculated channels' forward rate per second at 200, 300 and 400 °C": {"ωB97M-V": [-1.6, 0.9, 2.6], "PBE0-D3(BJ)": [-0.1, 2.1, 3.7], "r²SCAN-D4": [-0.2, 2.0, 3.6], "ωB97M(2)": [-1.1, 1.2, 2.9], "CCSD(T)": [-1.4, 1.0, 2.8]}}, "Si2Cl6": {"fastest_at_400_°C": "Si2Cl6 → SiCl4 + SiCl2", "log10 of the calculated channels' forward rate per second at 200, 300 and 400 °C": {"ωB97M-V": [-7.2, -3.5, -1.0], "PBE0-D3(BJ)": [-7.7, -3.9, -1.3], "r²SCAN-D4": [-7.7, -4.0, -1.3], "ωB97M(2)": [-8.3, -4.4, -1.7], "CCSD(T)": [-8.8, -4.8, -2.1]}}, "H2": {"fastest_at_400_°C": "H2 → 2 H", "log10 of a ceiling on the calculated channels' forward rate per second at 200, 300 and 400 °C": {"ωB97M-V": [-39.8, -31.6, -25.8], "PBE0-D3(BJ)": [-38.0, -30.1, -24.5], "r²SCAN-D4": [-39.4, -31.3, -25.6], "ωB97M(2)": [-39.8, -31.6, -25.8], "CCSD(T)": [-40.2, -31.9, -26.1]}}}}, "simulated_growth": {"about": "Simulated every 25 °C. Growth is the metal's atoms a nm² in the last cycle, and counts from 0.15. It's unlimited, as in chemical vapour deposition, if it's over 30 or if a dose of the precursor by itself still deposits over a quarter as much after 200 to 1,900 s of it, on the shared steps, which lack any traps or routes that this cycle's add. That deposit may then still be changing, by tenfold or more. What one reactant deposits otherwise is named at about that share, and etching is a net loss of the metal. Such rates assume an endless supply of gas. Self-limited growth needn't be saturated, since the cycle may clear the residues that stop a reactant by itself. A window is where growth is self-limited, the metal's share of the deposit is within 9 at.% of the film's, the precursor doesn't go on depositing with its residues, and no foreign solid is named. One is named only if it's favoured at the end of every dose (in unlimited growth, of the precursor's), among the elements and the incomplete set of compounds, nearly all binary, that were calculated. The face also has to hold over one atom a nm² of each of its foreign elements, even if only in whole ligands, so a solid may be favoured within a window too. Of several, the one that gains most for each of its atoms is named, though another may be more stable. All four functionals put every checked deposition from a halide, a carbonyl or RuO4 too far uphill, by about half of its enthalpy's mean size, so a lack of growth, or etching, may be false even where they agree.", "doubt": "The precursor's carbon has no sink in the model's main runs, so any that stays shuts the face, and limits the growth by assumption. A lack of deposition by the precursor alone, or a window's upper end, is therefore no sign that it's stable. In the other limit, if its carbon can also become graphite with no barrier, which may be too easy, the precursor alone first goes on depositing at 575 °C in rev-vdW-DF2. Only bare C atoms and chains become graphite, so any other fragments can jam the face, and delay that by over 100 K.", "rev-vdW-DF2": {"outcomes": {"50 to 400 °C": "no growth of TiSi2, with solid TiN favoured", "425 to 650 °C": "no growth of TiSi2, with solid TiC favoured"}, "°C": [100, 150, 200, 250, 300, 350, 400], "Ti in a cycle": [0, 0, 0, 0, 0, 0, 0], "Si in a cycle": [0, 0, 0, 0, 0, 0, 0], "Ti from the precursor alone, with no sink for its carbon": [0, 0, 0, 0, 0, 0, 0], "Ti from the precursor alone, if its residues can form solids, and its carbon graphite, with no barrier": [0, 0, 0, 0, 0, 0, 0], "C left in broken ligands by its first dose": [4.9, 4.3, 3.0, 2.3, 2.1, 2.1, 2.5], "at_400_°C_where_the_cycles_give_no_growth": {"left_on_each_nm2": {"Si*": 3.8, "C*": 2.1, "N*": 1.0, "Ti(Cp)*": 0.17}, "most_limiting_step": "None was confirmed. Making Ti(cyclo[CCHCHCHCH])* → Ti* + cyclo[CCHCHCHCH]* ten times faster both ways raises the growth a few cycles later from 0.0013 to 0.0089, the most of 28 tried that pile up no residue, but that gain fades. Over the last 20 of 200 more cycles the mean growth is 0.0014 with that haste, and 0.0013 without. No other step was followed so long."}}, "r²SCAN+rVV10": {"outcomes": {"50 to 475 °C": "no growth of TiSi2, with solid TiN favoured", "500 to 600 °C": "no growth of TiSi2, with solid SiC favoured", "625 to 650 °C": "no growth of TiSi2, with solid TiC favoured"}, "°C": [100, 150, 200, 250, 300, 350, 400], "Ti in a cycle": [0, 0, 0, 0, 0, 0, 0], "Si in a cycle": [0, 0, 0, 0, 0, 0, 0], "Ti from the precursor alone, with no sink for its carbon": [0, 0, 0, 0, 0, 0, 0], "Ti from the precursor alone, if its residues can form solids, and its carbon graphite, with no barrier": [0, 0, 0, 0, 0, 0, 0], "C left in broken ligands by its first dose": [10, 6.5, 4.8, 3.7, 3.0, 2.5, 2.4], "at_400_°C_where_the_cycles_give_no_growth": {"left_on_each_nm2": {"Si*": 3.8, "N*": 1.5, "C*": 1.1, "Ti(Cp)*": 0.44}, "most_limiting_step": "The face is still slowly filling with C and N, of which the doses remove less than they bring."}}, "optB88-vdW": {"outcomes": {"50 to 350 °C": "no growth of TiSi2, with solid TiN favoured", "375 to 525 °C": "no growth of TiSi2, with solid SiC favoured", "550 to 650 °C": "no growth of TiSi2, with solid TiC favoured"}, "°C": [100, 150, 200, 250, 300, 350, 400], "Ti in a cycle": [0, 0, 0, 0, 0, 0, 0], "Si in a cycle": [0, 0, 0, 0, 0, 0, 0], "Ti from the precursor alone, with no sink for its carbon": [0, 0, 0, 0, 0, 0, 0], "Ti from the precursor alone, if its residues can form solids, and its carbon graphite, with no barrier": [0, 0, 0, 0, 0, 0, 0.005], "C left in broken ligands by its first dose": [3.0, 3.7, 3.6, 2.6, 2.1, 2.0, 2.1], "at_400_°C_where_the_cycles_give_no_growth": {"left_on_each_nm2": {"Si*": 4.2, "C*": 2.5, "N*": 0.77, "Ti(Cp)*": 0.17}, "most_limiting_step": "None was confirmed. Making Ti(cyclo[CCHCHCHCH])* → Ti* + cyclo[CCHCHCHCH]* ten times faster both ways raises the growth a few cycles later from 0.0017 to 0.0083, the most of 20 tried that pile up no residue, but that gain fades. Over the last 20 of 200 more cycles the mean growth is 0.0014 with that haste, and 0.0013 without. No other step was followed so long."}}, "RPBE": {"outcomes": {"50 to 650 °C": "no growth of TiSi2"}, "°C": [100, 150, 200, 250, 300, 350, 400], "Ti in a cycle": [0, 0, 0, 0, 0, 0, 0], "Si in a cycle": [0, 0, 0, 0, 0, 0, 0], "Ti from the precursor alone, with no sink for its carbon": [0, 0, 0, 0, 0, 0, 0], "Ti from the precursor alone, if its residues can form solids, and its carbon graphite, with no barrier": [0, 0, 0, 0, 0, 0, 0], "C left in broken ligands by its first dose": [0, 0, 0, 0, 0, 0, 0], "at_400_°C_where_the_cycles_give_no_growth": {"left_on_each_nm2": {"Si*": 3.8}}}, "rev-vdW-DF2, if every adsorbate crowds every other": {"50 to 650 °C": "no growth of TiSi2"}, "rev-vdW-DF2, if a metal atom can join or leave the film with one halogen, as at a kink": {"50 to 400 °C": "no growth of TiSi2, with solid TiN favoured", "425 to 650 °C": "no growth of TiSi2, with solid TiC favoured"}}, "one_simulated_cycle": {"about": "Cycle 100 of rev-vdW-DF2's simulation at 400 °C, on each nm². Only the largest amounts are given.", "doses": [{"dose": "Ti(N(CH3)2)3Cp", "gases_given_off_less_taken_up": {"H2(g)": 0.028}, "left_after_its_purge": {"Si*": 3.8, "C*": 2.1, "N*": 1.0, "Ti(cyclo[CCHCHCHCH])*": 0.17, "Ti(Cp)*": 0.13}, "change_in_solids": {}}, {"dose": "Si2Cl6", "gases_given_off_less_taken_up": {"H2(g)": 0.032}, "left_after_its_purge": {"Si*": 3.8, "C*": 2.1, "N*": 1.0, "Ti(cyclo[CCHCHCHCH])*": 0.23, "Ti(Cp)*": 0.066}, "change_in_solids": {}}, {"dose": "H2", "gases_given_off_less_taken_up": {"H2(g)": -0.062}, "left_after_its_purge": {"Si*": 3.8, "C*": 2.1, "N*": 1.0, "Ti(Cp)*": 0.17, "Ti(cyclo[CCHCHCHCH])*": 0.12}, "change_in_solids": {}}]}, "simulated_window_up_to_400_°C": {"rev-vdW-DF2": "none", "r²SCAN+rVV10": "none", "optB88-vdW": "none", "RPBE": "none", "agreement": "No functional has one.", "rev-vdW-DF2, if every adsorbate crowds every other": "none", "rev-vdW-DF2, if a metal atom can join or leave the film with one halogen, as at a kink": "none"}}